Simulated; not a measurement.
{"material": "amorphous SiO₂/largely crystalline HfO₂ with an oxide layer of 75% Ga and 25% Nb", "family": "dipole layers between amorphous silica and largely crystalline hafnia", "design": {"dopant": "Nb", "codopant": "Ga", "share": 75}, "added_cations_1e14_per_cm2": {"Ga": 5.44, "Nb": 1.81}, "method": "Learned potentials made this structure. NEP89 quenched the two films, and PET-MAD relaxed them, and then, with every mass set to 25 u, melted the middle of the stack at 5000 K, held it at 3200 K for 4.5 ps, cooled it to 1400 K in 9 ps and then to 100 K, and relaxed it. r²SCAN at 500 eV (PAW, Γ point, dipole correction) then relaxed it for up to 12 steps, towards 0.12 eV/Å. Atoms tagged 0 stayed where the potentials put them, and those tagged 2 moved as one body. The undoped stacks' and crystalline oxides' values were calculated beforehand in the DFT code, with the same PAW files. A threshold shift is the vacuum step of a blank, which is the same stack with a layer of HfO₂, less this stack's.", "check_against_measurements": "This method missed its check: for six elements, differences between mean shifts were 0.32 V off, where 0.25 was allowed and predicting no change gives 0.44. That supports a large change's direction, and not its size. The other quantities are unchecked. No measured shift was compared for Ga. No measured shift was compared for Nb.", "limits": "There is no silicon channel, gate metal or fixed charge, and the layer was put at the interface by hand. The potentials have no explicit long-range electrostatics. PET-MAD's energies favour large dipoles more than r²SCAN's do, so it probably exaggerates differences between layers. The slab's free faces can set its gap. The melt's height is fixed by an assumed volume for each oxide, which the added thickness mostly repeats.", "note": "This is one small glass. Its step scatters from glass to glass by 0.6 to 1.2 V, depending on the layer, so only the mean of many is a prediction. A state's shares are as the DFT code divides it among the atoms, and another division would give other shares.", "zero_of_the_shifts": "The blank only adds HfO₂ to HfO₂, which should shift nothing, yet its vacuum step lies 0.26 ± 0.05 V from that of the stack with no layer, for an unknown cause. So the zero of these shifts is unsure by about that much, and those from the blank were mostly more negative than the measured ones.", "threshold_shift_of_all_cells_V": {"mean": 0.107, "standard_error": 0.062, "cells": 126, "mean_from_the_stack_with_no_layer": 0.369}, "r2SCAN": {"vacuum_step_hafnia_less_silica_eV": -1.845, "slab_gap_eV": 3.431, "highest_filled_state_shares": {"O": 0.95, "Si": 0.02, "Hf": 0.01, "Ga": 0.02, "Nb": 0.0}, "lowest_empty_state_shares": {"O": 0.35, "Si": 0.0, "Hf": 0.09, "Ga": 0.02, "Nb": 0.53}, "threshold_shift_V": 0.494, "largest_force_left_eV_per_angstrom": 0.107, "dopants": {"Ga": {"effective_coordination_number": 3.93, "oxygen_bond_angstrom": 1.862, "share_of_its_oxygens_on_Si": 0.42, "share_of_its_oxygens_on_Hf": 0.37}, "Nb": {"effective_coordination_number": 4.87, "oxygen_bond_angstrom": 1.942, "share_of_its_oxygens_on_Si": 0.09, "share_of_its_oxygens_on_Hf": 0.64}}, "Si_O_Si_bridges": 44, "oxygens_on_one_Si": 8, "O_O_bonds": 0}, "structure_from_the_learned_potentials": {"cell_angstrom": [10.5, 10.5, 29.0], "elements": "O O O O Si O O Si O Si O Si O O O O O Si Si O O Si Si Si O Si O O O Si O O O Si Si O O O Si O Si O O Si O Si O O Si O O O O O Si O O O O O O Si O Si Si O O O Si O O Si O O Hf O O O O O Hf O Hf Hf O O O Hf Hf O Hf Hf O O Hf Hf O O O O O O O O O Hf O O Hf Hf O O O O O O O Hf O O O Hf Hf Hf O Hf Hf O O O Hf O O O Hf O O O Hf O Hf O Hf O Ga O O O O Nb O O O O O O O Ga O Ga Ga Ga Ga O Nb O", "tags": "1110101011001110101010100111111101010000011100000000000110011100111100011122121222121121222221111111221212212122121121211121112222122112211121221111111111111111111111", "positions_angstrom": [[2.685, 5.871, 11.603], [7.726, 8.132, 9.939], [9.88, 2.276, 12.245], [5.884, 2.443, 5.691], [0.831, 1.776, 11.68], [0.564, 1.267, 5.606], [7.141, 2.215, 12.268], [8.22, 1.629, 8.491], [8.922, 5.923, 9.341], [4.315, 5.648, 11.534], [4.979, 0.571, 7.456], [3.121, 4.092, 7.874], [6.253, 10.203, 12.364], [0.64, 9.291, 10.089], [9.322, 9.507, 12.01], [8.508, 2.124, 5.451], [7.065, 7.799, 12.936], [9.2, 8.319, 6.068], [1.542, 8.291, 9.205], [8.0, 7.351, 5.462], [5.784, 0.94, 10.093], [5.835, 0.018, 8.709], [6.125, 8.971, 13.416], [1.862, 1.843, 8.968], [3.276, 1.653, 5.822], [4.432, 7.784, 9.261], [8.434, 1.908, 10.041], [2.883, 4.965, 9.231], [0.437, 4.679, 10.672], [1.773, 5.542, 10.298], [8.419, 4.247, 11.283], [1.086, 6.813, 9.633], [7.012, 6.582, 7.739], [9.454, 5.42, 10.777], [3.934, 6.487, 6.361], [3.064, 8.516, 9.716], [9.583, 1.3, 7.688], [5.411, 6.386, 5.666], [4.66, 1.943, 6.641], [0.157, 7.94, 5.419], [6.974, 6.236, 6.138], [1.12, 0.284, 12.199], [3.211, 1.959, 9.899], [8.553, 2.674, 11.423], [1.915, 0.639, 7.877], [9.534, 1.0, 6.084], [1.792, 3.168, 8.006], [2.84, 7.321, 5.502], [8.152, 7.243, 8.699], [7.395, 0.229, 8.303], [2.162, 9.77, 5.616], [4.149, 7.168, 7.802], [7.429, 4.682, 5.82], [3.195, 5.057, 6.586], [1.643, 8.293, 5.999], [4.535, 1.716, 12.229], [4.886, 6.666, 10.36], [9.048, 9.944, 5.817], [7.467, 2.858, 7.733], [9.196, 8.604, 17.744], [4.404, 4.03, 11.174], [5.909, 1.085, 11.688], [4.41, 3.12, 7.73], [1.981, 0.748, 6.231], [3.55, 2.665, 11.338], [0.677, 1.766, 10.05], [5.46, 9.01, 9.039], [2.095, 2.738, 12.09], [7.337, 3.072, 6.125], [9.196, 7.953, 7.671], [1.437, 8.235, 7.596], [0.396, 9.386, 11.725], [5.834, 4.016, 18.172], [3.792, 6.387, 15.5], [2.188, 0.432, 23.153], [0.435, 6.831, 23.577], [3.225, 5.643, 19.325], [2.191, 9.679, 21.569], [8.526, 5.788, 18.4], [5.688, 9.686, 21.565], [9.187, 0.433, 23.151], [5.688, 7.159, 21.766], [0.286, 1.82, 17.449], [5.688, 0.436, 23.15], [6.386, 1.648, 17.415], [8.571, 3.928, 14.546], [5.688, 1.909, 21.76], [5.964, 1.853, 19.326], [7.439, 8.273, 22.049], [7.438, 4.39, 23.522], [5.688, 5.685, 23.154], [0.439, 3.018, 22.051], [3.939, 4.39, 23.526], [0.414, 3.432, 19.82], [7.506, 7.274, 17.455], [9.045, 9.673, 19.484], [6.526, 9.279, 17.498], [3.959, 8.225, 19.98], [1.068, 8.146, 12.527], [3.405, 4.104, 17.031], [0.438, 4.388, 23.522], [9.188, 7.154, 21.756], [9.772, 0.837, 18.77], [7.441, 6.833, 23.576], [5.866, 6.895, 18.669], [7.439, 3.023, 22.048], [2.188, 7.151, 21.763], [6.306, 1.644, 15.001], [3.937, 8.271, 22.053], [9.065, 4.107, 19.187], [7.438, 9.641, 23.524], [0.436, 9.638, 23.52], [9.142, 3.228, 17.338], [2.188, 1.902, 21.762], [2.109, 1.841, 18.349], [4.556, 0.299, 18.89], [3.936, 6.831, 23.581], [5.183, 5.239, 19.542], [9.189, 1.904, 21.762], [7.149, 0.3, 19.674], [4.121, 3.137, 19.879], [2.276, 3.783, 18.995], [3.937, 3.022, 22.051], [5.113, 3.147, 16.478], [7.527, 8.315, 19.943], [2.141, 7.515, 19.36], [2.188, 5.682, 23.155], [5.687, 4.437, 21.567], [3.937, 1.582, 23.577], [3.939, 9.64, 23.526], [2.981, 0.214, 17.508], [7.437, 1.583, 23.575], [9.186, 9.682, 21.566], [0.273, 2.472, 15.392], [5.723, 9.122, 19.407], [9.189, 4.431, 21.565], [0.438, 1.58, 23.58], [0.362, 8.314, 19.938], [0.518, 8.495, 16.742], [0.879, 5.388, 14.982], [9.188, 5.684, 23.148], [7.479, 3.137, 19.951], [0.439, 8.268, 22.048], [2.19, 4.43, 21.57], [3.574, 8.185, 15.043], [5.739, 4.119, 14.845], [2.236, 9.002, 18.104], [1.784, 8.243, 15.141], [5.092, 5.838, 12.895], [5.832, 0.11, 16.176], [6.642, 9.576, 14.866], [9.431, 6.555, 11.913], [6.713, 6.632, 15.823], [4.122, 1.405, 16.28], [1.446, 6.745, 17.544], [4.598, 8.514, 13.615], [9.834, 7.632, 15.376], [2.29, 5.498, 16.342], [0.939, 4.13, 17.376], [5.473, 5.974, 14.644], [8.325, 8.027, 11.658], [7.054, 3.007, 14.093], [0.493, 7.325, 14.012], [4.198, 9.489, 16.241], [10.072, 4.074, 15.665], [0.994, 0.1, 16.644]]}, "structure_after_r2SCAN": {"cell_angstrom": [10.5, 10.5, 29.0], "elements": "O O O O Si O O Si O Si O Si O O O O O Si Si O O Si Si Si O Si O O O Si O O O Si Si O O O Si O Si O O Si O Si O O Si O O O O O Si O O O O O O Si O Si Si O O O Si O O Si O O Hf O O O O O Hf O Hf Hf O O O Hf Hf O Hf Hf O O Hf Hf O O O O O O O O O Hf O O Hf Hf O O O O O O O Hf O O O Hf Hf Hf O Hf Hf O O O Hf O O O Hf O O O Hf O Hf O Hf O Ga O O O O Nb O O O O O O O Ga O Ga Ga Ga Ga O Nb O", "tags": "1110101011001110101010100111111101010000011100000000000110011100111100011122121222121121222221111111221212212122121121211121112222122112211121221111111111111111111111", "positions_angstrom": [[2.682, 5.875, 11.577], [7.717, 8.148, 9.924], [9.842, 2.281, 12.227], [5.884, 2.443, 5.691], [0.796, 1.797, 11.663], [0.564, 1.267, 5.606], [7.064, 2.193, 12.2], [8.22, 1.629, 8.491], [8.918, 5.953, 9.401], [4.301, 5.629, 11.436], [4.979, 0.571, 7.456], [3.121, 4.092, 7.874], [6.18, 10.156, 12.197], [0.62, 9.367, 10.008], [9.322, 9.51, 11.978], [8.508, 2.124, 5.451], [6.952, 7.793, 12.834], [9.2, 8.319, 6.068], [1.528, 8.317, 9.194], [8.0, 7.351, 5.462], [5.742, 1.007, 10.025], [5.835, 0.018, 8.709], [5.923, 8.923, 13.23], [1.862, 1.843, 8.968], [3.276, 1.653, 5.822], [4.418, 7.801, 9.245], [8.423, 1.94, 10.034], [2.846, 4.984, 9.215], [0.424, 4.714, 10.71], [1.751, 5.572, 10.282], [8.395, 4.264, 11.309], [1.048, 6.848, 9.646], [7.012, 6.582, 7.739], [9.442, 5.42, 10.821], [3.934, 6.487, 6.361], [3.05, 8.517, 9.719], [9.583, 1.3, 7.688], [5.411, 6.386, 5.666], [4.66, 1.943, 6.641], [0.157, 7.94, 5.419], [6.974, 6.236, 6.138], [1.103, 0.303, 12.169], [3.196, 1.931, 9.897], [8.502, 2.683, 11.429], [1.915, 0.639, 7.877], [9.534, 1.0, 6.084], [1.792, 3.168, 8.006], [2.84, 7.321, 5.502], [8.152, 7.243, 8.699], [7.395, 0.229, 8.303], [2.162, 9.77, 5.616], [4.149, 7.168, 7.802], [7.429, 4.682, 5.82], [3.195, 5.057, 6.586], [1.643, 8.293, 5.999], [4.491, 1.697, 12.2], [4.882, 6.643, 10.284], [9.048, 9.944, 5.817], [7.467, 2.858, 7.733], [8.712, 8.474, 17.436], [4.37, 4.006, 11.118], [5.856, 1.081, 11.616], [4.41, 3.12, 7.73], [1.981, 0.748, 6.231], [3.512, 2.656, 11.321], [0.66, 1.802, 10.036], [5.454, 9.019, 9.056], [2.066, 2.755, 12.082], [7.337, 3.072, 6.125], [9.196, 7.953, 7.671], [1.437, 8.235, 7.596], [0.393, 9.417, 11.644], [5.239, 4.001, 17.896], [3.485, 6.38, 15.174], [1.601, 0.298, 22.844], [-0.152, 6.697, 23.268], [2.643, 5.541, 19.032], [1.604, 9.545, 21.26], [8.008, 5.657, 18.226], [5.102, 9.552, 21.256], [8.6, 0.299, 22.842], [5.101, 7.025, 21.457], [-0.293, 1.688, 17.134], [5.101, 0.302, 22.841], [5.815, 1.612, 17.178], [8.183, 3.936, 14.35], [5.101, 1.775, 21.451], [5.358, 1.721, 19.078], [6.852, 8.139, 21.74], [6.852, 4.256, 23.213], [5.101, 5.551, 22.845], [-0.147, 2.884, 21.742], [3.352, 4.256, 23.217], [-0.15, 3.284, 19.528], [7.034, 7.193, 17.359], [8.516, 9.544, 19.177], [6.01, 9.222, 17.256], [3.372, 8.115, 19.684], [1.067, 8.138, 12.361], [2.82, 4.086, 16.688], [-0.149, 4.254, 23.214], [8.602, 7.02, 21.448], [9.21, 0.72, 18.489], [6.854, 6.699, 23.267], [5.268, 6.836, 18.409], [6.852, 2.889, 21.74], [1.601, 7.017, 21.454], [5.867, 1.577, 14.766], [3.35, 8.137, 21.744], [8.495, 3.912, 18.863], [6.852, 9.506, 23.215], [-0.15, 9.504, 23.211], [8.589, 3.073, 17.016], [1.601, 1.767, 21.453], [1.555, 1.758, 17.962], [3.969, 0.181, 18.54], [3.349, 6.697, 23.272], [4.592, 5.184, 19.268], [8.602, 1.77, 21.453], [6.547, 0.184, 19.421], [3.522, 3.008, 19.574], [1.694, 3.683, 18.67], [3.351, 2.888, 21.742], [4.554, 3.09, 16.221], [6.979, 8.191, 19.606], [1.571, 7.434, 19.02], [1.601, 5.548, 22.846], [5.101, 4.303, 21.258], [3.35, 1.447, 23.268], [3.352, 9.506, 23.217], [2.425, 0.122, 17.111], [6.85, 1.449, 23.266], [8.599, 9.548, 21.257], [-0.136, 2.395, 15.1], [5.13, 9.027, 19.105], [8.602, 4.297, 21.256], [-0.149, 1.446, 23.272], [-0.214, 8.211, 19.632], [0.011, 8.403, 16.329], [0.53, 5.315, 14.652], [8.601, 5.55, 22.84], [6.888, 2.998, 19.648], [-0.148, 8.134, 21.739], [1.603, 4.296, 21.261], [3.2, 8.155, 14.592], [5.336, 4.061, 14.689], [1.724, 8.906, 17.769], [1.442, 8.039, 14.903], [5.146, 5.83, 12.745], [5.348, 0.06, 15.934], [6.291, 9.532, 14.709], [9.418, 6.557, 12.001], [6.408, 6.577, 15.673], [3.603, 1.354, 15.975], [0.933, 6.632, 17.214], [4.373, 8.482, 13.273], [9.443, 7.626, 14.896], [1.936, 5.592, 15.953], [0.313, 4.033, 17.139], [5.208, 5.924, 14.514], [8.258, 8.086, 11.646], [6.693, 2.977, 13.993], [0.12, 7.153, 13.585], [3.715, 9.456, 15.849], [9.73, 4.02, 15.414], [0.439, -0.017, 16.29]]}, "run_times": ["melt and quench of 2 cells with the learned potential PET-MAD, 64 runs (166 atoms): 2,062 to 4,913 s each on 4 vCPUs (AMD EPYC, Intel Xeon).", "r²SCAN relaxation, 128 runs (166 atoms): 105 to 1,262 s each on 16 vCPUs (AMD EPYC, Intel Xeon).", "HSE06 single point, 4 runs (166 atoms): 441 to 734 s each on 16 vCPUs (AMD EPYC)."]}